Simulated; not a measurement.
{"formula": "SrMgSi2", "space_group": "Pnma", "property": "Raman spectrum", "method": {"name": "harmonic modes at Γ, from force constants by perturbation theory in r²SCAN", "program": "The DFT code, with our own scripts for the modes and their symmetries", "known_error": "In our tests on 8 metals, half of 23 measured Raman lines were met within 2.1%, but three were 13 to 15% off."}, "notes": ["Only a few kinds of bond are examined in naming a mode's motion, so it may also stretch others.", "The lines' areas aren't calculated.", "The k-points can move a metal's low modes far: in our tests a denser mesh raised one by half in one metal, and made a large imaginary one real in another."], "caution": "Some of these results are doubtful; see the notes after them.", "structure": {"cell": {"a": 14.397, "b": 4.439, "c": 11.397}, "sites": [["Sr", "4c", 0.0621, 0.25, 0.2403], ["Sr", "4c", 0.3045, 0.25, 0.478], ["Mg", "4c", 0.0596, 0.25, 0.5583], ["Mg", "4c", 0.3109, 0.25, 0.1817], ["Si", "4c", 0.0317, 0.25, 0.9714], ["Si", "4c", 0.1067, 0.25, 0.7889], ["Si", "4c", 0.2765, 0.25, 0.7759], ["Si", "4c", 0.3679, 0.25, 0.9534]], "relaxed_in": "r²SCAN", "starting_structure": "a calculated one from the Materials Project"}, "values": {"lines_allowed_by_symmetry": 48, "strongest_line_cm-1": null, "strongest_line_percent_of_area": null, "strongest_line_efficiency_1e-9_per_cm_per_sr": null, "total_efficiency_1e-9_per_cm_per_sr": null, "lines": [{"frequency_cm-1": 73, "symmetry": "Ag", "kinetic_energy_and_motion": "Sr 69%, Si 20%"}, {"frequency_cm-1": 79, "symmetry": "B3g", "kinetic_energy_and_motion": "Sr 71%, Si 20%"}, {"frequency_cm-1": 83, "symmetry": "B1g", "kinetic_energy_and_motion": "Sr 78%, Si 16%"}, {"frequency_cm-1": 87, "symmetry": "Ag", "kinetic_energy_and_motion": "Sr 74%"}, {"frequency_cm-1": 95, "symmetry": "B3g", "kinetic_energy_and_motion": "Sr 86%"}, {"frequency_cm-1": 99, "symmetry": "B2g", "kinetic_energy_and_motion": "Sr 86%"}, {"frequency_cm-1": 104, "symmetry": "B1g", "kinetic_energy_and_motion": "Sr 95%"}, {"frequency_cm-1": 110, "symmetry": "B2g", "kinetic_energy_and_motion": "Sr 91%"}, {"frequency_cm-1": 110, "symmetry": "Ag", "kinetic_energy_and_motion": "Sr 92%"}, {"frequency_cm-1": 120, "symmetry": "B2g", "kinetic_energy_and_motion": "Sr 95%"}, {"frequency_cm-1": 120, "symmetry": "Ag", "kinetic_energy_and_motion": "Sr 88%"}, {"frequency_cm-1": 121, "symmetry": "B2g", "kinetic_energy_and_motion": "Sr 92%"}, {"frequency_cm-1": 143, "symmetry": "B1g", "kinetic_energy_and_motion": "Si 48%, Mg 34%, Sr 18%"}, {"frequency_cm-1": 144, "symmetry": "B3g", "kinetic_energy_and_motion": "Si 41%, Sr 33%, Mg 26%"}, {"frequency_cm-1": 155, "symmetry": "Ag", "kinetic_energy_and_motion": "Si 51%, Mg 25%, Sr 24%"}, {"frequency_cm-1": 164, "symmetry": "B2g", "kinetic_energy_and_motion": "Si 53%, Mg 29%, Sr 17%"}, {"frequency_cm-1": 167, "symmetry": "B3g", "kinetic_energy_and_motion": "Si 71%, Mg 28%"}, {"frequency_cm-1": 167, "symmetry": "B1g", "kinetic_energy_and_motion": "Si 68%, Mg 25%"}, {"frequency_cm-1": 175, "symmetry": "B2g", "kinetic_energy_and_motion": "Si 63%, Mg 28%"}, {"frequency_cm-1": 177, "symmetry": "Ag", "kinetic_energy_and_motion": "Si 85%"}, {"frequency_cm-1": 179, "symmetry": "B1g", "kinetic_energy_and_motion": "Si 97%"}, {"frequency_cm-1": 184, "symmetry": "B2g", "kinetic_energy_and_motion": "Si 62%, Mg 35%"}, {"frequency_cm-1": 184, "symmetry": "B3g", "kinetic_energy_and_motion": "Si 92%"}, {"frequency_cm-1": 190, "symmetry": "Ag", "kinetic_energy_and_motion": "Mg 52%, Sr 25%, Si 23%"}, {"frequency_cm-1": 195, "symmetry": "Ag", "kinetic_energy_and_motion": "Si 63%, Mg 31%"}, {"frequency_cm-1": 204, "symmetry": "B2g", "kinetic_energy_and_motion": "Si 68%, Mg 30%"}, {"frequency_cm-1": 208, "symmetry": "B2g", "kinetic_energy_and_motion": "Si 72%, Mg 26%"}, {"frequency_cm-1": 214, "symmetry": "B2g", "kinetic_energy_and_motion": "Mg 50%, Si 49%"}, {"frequency_cm-1": 217, "symmetry": "Ag", "kinetic_energy_and_motion": "Si 51%, Mg 47%"}, {"frequency_cm-1": 220, "symmetry": "Ag", "kinetic_energy_and_motion": "Mg 66%, Si 31%"}, {"frequency_cm-1": 228, "symmetry": "B2g", "kinetic_energy_and_motion": "Mg 85%"}, {"frequency_cm-1": 262, "symmetry": "Ag", "kinetic_energy_and_motion": "Si 67%, Mg 33%"}, {"frequency_cm-1": 276, "symmetry": "B2g", "kinetic_energy_and_motion": "Mg 50%, Si 49%"}, {"frequency_cm-1": 279, "symmetry": "Ag", "kinetic_energy_and_motion": "Mg 50%, Si 49%"}, {"frequency_cm-1": 288, "symmetry": "B3g", "kinetic_energy_and_motion": "Mg 62%, Si 37%"}, {"frequency_cm-1": 294, "symmetry": "B1g", "kinetic_energy_and_motion": "Mg 56%, Si 43%"}, {"frequency_cm-1": 298, "symmetry": "Ag", "kinetic_energy_and_motion": "Mg 51%, Si 49%"}, {"frequency_cm-1": 301, "symmetry": "B1g", "kinetic_energy_and_motion": "Mg 69%, Si 30%"}, {"frequency_cm-1": 304, "symmetry": "B3g", "kinetic_energy_and_motion": "Mg 56%, Si 43%"}, {"frequency_cm-1": 311, "symmetry": "B2g", "kinetic_energy_and_motion": "Si 51%, Mg 49%"}, {"frequency_cm-1": 321, "symmetry": "B1g", "kinetic_energy_and_motion": "Si 93%; stretches Si–Si"}, {"frequency_cm-1": 324, "symmetry": "B2g", "kinetic_energy_and_motion": "Si 97%; stretches Si–Si"}, {"frequency_cm-1": 325, "symmetry": "B3g", "kinetic_energy_and_motion": "Si 85%; stretches Si–Si"}, {"frequency_cm-1": 334, "symmetry": "Ag", "kinetic_energy_and_motion": "Si 87%; stretches Si–Si"}, {"frequency_cm-1": 380, "symmetry": "Ag", "kinetic_energy_and_motion": "Si 98%; stretches Si–Si"}, {"frequency_cm-1": 386, "symmetry": "B2g", "kinetic_energy_and_motion": "Si 95%; stretches Si–Si"}, {"frequency_cm-1": 435, "symmetry": "Ag", "kinetic_energy_and_motion": "Si 99%; stretches Si–Si"}, {"frequency_cm-1": 436, "symmetry": "B2g", "kinetic_energy_and_motion": "Si 98%; stretches Si–Si"}], "optical_modes_by_where_symmetry_allows_them": {"Raman": "16Ag + 8B1g + 16B2g + 8B3g", "infrared": "15B1u + 7B2u + 15B3u", "neither Raman nor infrared": "8Au"}}, "ground_state": {"method": "r²SCAN", "program": "dft", "energy_above_hull_meV_per_atom": 0, "magnetic_order": "none"}, "notes_on_the_results": {"notes": ["In r²SCAN the crystal has no gap, so any laser would be in resonance.", "A separate calculation of its harmonic spectrum, by frozen waves, found no imaginary mode at its own wavevectors."]}, "run_times": {"this_property": ["r²SCAN DFPT Γ-point phonons with their ground state (32 atoms, 144 k-points): 2.3 h on 16 vCPUs (Intel Xeon)."]}}